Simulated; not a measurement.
{"formula": "Sr3Ag4Al4", "space_group": "I-43m", "property": "plasma frequency and Fermi velocity", "method": {"name": "r²SCAN", "program": "The DFT code and BoltzTraP2 26.3.1", "known_error": "In our tests on 28 metals, its plasma frequencies missed the measured ones by 13% in the median and were mostly too high, most of all in the magnets Fe and FeSn, at 1.7 and 2.6 times the measured."}, "notes": ["BoltzTraP2 interpolated the bands from 84 irreducible k-points. The sums over the Fermi surface are at 300 K, without spin–orbit coupling. The plasma frequency is Drude's, unscreened. All electrons are taken to have one mean free path λ, which isn't calculated. Correlations that make electrons heavier are left out."], "values": {"plasma_frequency_eV": 2.62, "rms_fermi_velocity_1e5_m_per_s": 2.57, "resistivity_times_mean_free_path_1e-16_ohm_m2": 20.0}, "structure": {"cell": {"a": 8.113}, "sites": [["Sr", "6b", 0, 0.5, 0.5], ["Ag", "8c", 0.1941, 0.1941, 0.1941], ["Al", "8c", 0.3752, 0.3752, 0.3752]], "relaxed_in": "r²SCAN", "starting_structure": "a calculated one from the Alexandria database"}, "ground_state": {"method": "r²SCAN", "program": "dft", "energy_above_hull_meV_per_atom": 23, "magnetic_order": "none"}, "notes_on_the_results": {"notes": ["On their own k-mesh, these sums have 0.96 states per eV and atom at the Fermi level."]}, "run_times": {"this_property": ["r²SCAN single point with band energies, 2 runs (11 atoms, 6×6×6 k-mesh): 14 s (bands at 20 k-points) and 18 s (bands at 47 k-points) on 4 vCPUs (AMD EPYC).", "r²SCAN single point with band energies, 3 runs (11 atoms, 6×6×6 k-mesh): from 13 s (bands at 84 k-points) to 41 s (bands at 320 k-points) on 16 vCPUs (AMD EPYC), summing to 91 s.", "BoltzTraP2, band interpolation and Boltzmann transport, 3 runs (11 atoms): from 3 s (5 bands, 20 irreducible k-points) to 3 s (5 bands, 84 irreducible k-points) on 4 vCPUs (AMD EPYC), summing to 9 s.", "Together these used 27 vCPU-minutes."]}}